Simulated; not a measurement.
{"formula": "NiSO4", "space_group": "Cmcm", "property": "Bader charges", "method": {"name": "r²SCAN+U (U = 2.4 eV on Ni), with Bader's analysis of the density", "program": "our DFT code", "known_error": "In our tests on over 100 crystals, our DFT code's and VASP's mean charges of an element differed by 0.01 e in the median, and by about 0.3 e at most, in perchlorates, where our DFT code's match a calculation with all the electrons."}, "notes": ["A Bader charge is not an oxidation state: in a salt it's usually smaller, and in an alloy it also counts how the atoms share the space.", "Our own script averages the atoms' charges, and gives any maximum of the density on a bond between two like atoms of a non-metal or metalloid to those atoms.", "The remaining notes are on the crystal's structure and ground state.", "In our tests on oxides of divalent Mn or Ni, the gap in r²SCAN with a U was mostly too narrow, by up to 1.8 eV.", "r²SCAN+U can choose the wrong magnetic order, or give one to a crystal that really has none."], "values": {"mean_charges_e": {"Ni": 1.46, "S": 4.1, "O": -1.39}, "mean_basin_volumes_Å3": {"Ni": 8.9, "S": 3.5, "O": 13.0}}, "structure": {"cell": {"a": 5.171, "b": 7.864, "c": 6.323}, "sites": [["Ni", "4a", 0, 0, 0], ["S", "4c", 0, 0.3516, 0.25], ["O", "8f", 0, 0.2516, 0.0564], ["O", "8g", 0.2352, 0.465, 0.25]], "relaxed_in": "r²SCAN+U (U = 2.4 eV on Ni)", "starting_structure": "a measured one from the Crystallography Open Database"}, "ground_state": {"method": "r²SCAN+U", "program": "our DFT code", "energy_above_hull_meV_per_atom": 0, "magnetic_order": "antiferromagnetic"}, "run_times": {"this_property": ["Our DFT code, r²SCAN+U single point with Bader charges (24 atoms, 144 k-points, spin-polarised): 15 s on 16 vCPUs (AMD EPYC)."]}}